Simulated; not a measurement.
{"formula": "CCl4", "space_group": "P2_1/c", "property": "relaxed structure and formation energy", "method": {"name": "r²SCAN+rVV10", "program": "dft", "known_error": "On crystals of molecules or chains in our tests, it missed measured formation enthalpies by 0.07 eV per atom and volumes by 3% on average. Its competing phases and elements may have used any of our builds. Put on one zero, their energies agreed within 0.13 meV per atom in nine of ten, but about one magnetic run in fifty ended in another state."}, "notes": ["A learned potential took the relaxation's first steps, and DFT finished it. No distortion of lower symmetry was looked for, except any that an order of spins or orbitals brings, so the crystal may be unstable against one.", "The hull is built from a list of measured and predicted phases of these elements, in the same method. Most of those were relaxed by a learned potential and then loosely by DFT, which in a few left the potential's cell as it was.", "The cohesive energy is relative to free atoms, and not to free molecules.", "A label such as Cl1 counts that element's sites, in the structure's order.", "The formation energy is relative to graphite and Cl₂ molecules.", "In a crystal of molecules, the gap in r²SCAN+rVV10 was typically 35 to 45% narrower than by G₀W₀ in our tests."], "values": {"formation_energy_eV_per_atom": -0.313, "energy_above_hull_meV_per_atom": 0, "cohesive_energy_eV_per_atom": 2.9, "band_gap_eV": 4.6, "gap_is_direct": false, "least_direct_gap_eV": 4.67, "density_g_per_cm3": 2.13, "volume_Å3_per_atom": 24.02, "magnetic_order": "none", "dimensions_of_bonding": 0, "is_polar": false, "nearest_neighbours_Å": {"C–Cl": 1.77}, "neighbours": {"C": "4 Cl at 1.77 Å", "Cl1": "1 C at 1.77 Å", "Cl2": "1 C at 1.77 Å", "Cl3": "1 C at 1.77 Å", "Cl4": "1 C at 1.77 Å"}, "lowest_mixture_of_other_formulas": [{"formula": "C2Cl6", "space_group": "Pnma", "share_of_atoms": 0.8, "formation_energy_eV_per_atom": -0.301, "structure_is_from": "the Materials Project"}, {"formula": "Cl2", "space_group": "Cmce", "share_of_atoms": 0.2, "formation_energy_eV_per_atom": -0.207, "structure_is_from": "the Materials Project"}], "energy_above_that_mixture_meV_per_atom": -31}, "structure": {"cell": {"a": 9.157, "b": 5.819, "c": 9.297, "beta": 104.15}, "sites": [["C", "4e", 0.2491, 0.0664, 0.1559], ["Cl", "4e", 0.0946, 0.5733, 0.7021], ["Cl", "4e", 0.2014, 0.1423, 0.6111], ["Cl", "4e", 0.2917, 0.5722, 0.5016], ["Cl", "4e", 0.4083, 0.0535, 0.309]], "relaxed_in": "r²SCAN+rVV10", "before_relaxation": {"source": "a calculated one from the Materials Cloud three-dimensional crystals database, as copied in the data set Massive Atomic Diversity", "space_group": "P2_1/c", "cell": {"a": 9.759, "b": 5.983, "c": 10.012, "beta": 103.9}, "sites": [["C", "4e", 0.2468, 0.0513, 0.1681], ["Cl", "4e", 0.1002, 0.5732, 0.7144], ["Cl", "4e", 0.21, 0.1636, 0.6275], ["Cl", "4e", 0.2795, 0.5886, 0.5231], ["Cl", "4e", 0.3974, 0.0301, 0.3072]]}}, "notes_on_the_results": {"notes": ["The strongest bonds, judged by their lengths, form separate CCl₄ groups, and the shortest contact between those is Cl–Cl at 3.58 Å.", "Another structure of this formula, one from the Materials Project in space group C2/c, is level with the crystal, and has nearly the same volume.", "No moments survive from a start with parallel spins.", "The band gap is indirect, from the zone-boundary point k = (0.5, 0, 0) to a point near k = (0.06, 0.37, −0.04). The least direct gap lies at a point near k = (0, 0.4, 0). Here k is in the reciprocal axes of the conventional cell."]}, "run_times": {"relaxation_and_ground_state": ["r²SCAN+rVV10 single point (20 atoms, 16 k-points, spin-polarised): 6 s on 16 vCPUs (AMD EPYC).", "r²SCAN+rVV10 relaxation, 3 runs (20 atoms): from 7 s (24 k-points, 2 steps) to 13 s (16 k-points, 7 steps) on 16 vCPUs (AMD EPYC), summing to 30 s.", "r²SCAN+rVV10 single point with band energies, 2 runs (20 atoms, 24 k-points): 7 s (bands at 30 k-points) and 9 s (bands at 74 k-points) on 16 vCPUs (AMD EPYC).", "Together these used 14 vCPU-minutes."]}}